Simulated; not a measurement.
{"material": "Two layers of boron phosphide, parallel", "series": ["Two layers of boron phosphide, parallel: the biaxial strain changes", "Two layers of boron phosphide, parallel: the vertical pressure changes", "One layer on boron phosphide, parallel, on a common lattice: the upper layer changes", "Boron phosphide on one layer, parallel, on a common lattice: the lower layer changes", "Bilayers of one compound, a flat honeycomb, in which one layer is the mirror image of the other: the compound changes"], "method": "Plane-wave PAW DFT in VASP, with static nuclei and a dipole correction, for a free-standing stack. It's relaxed in r²SCAN+rVV10 at 380 eV and 12×12 k-points, and again in each of rev-vdW-DF2, optB86b-vdW and LDA, on that method's own lattice. The lattice is the lone layer's. HSE06-D3(BJ) gives single points on the r²SCAN+rVV10 structures, at 380 eV and 12×12 k-points. Levels are generalised Kohn–Sham ones, on the mesh and the lines of symmetry, or for HSE06 on its mesh and at the main method's edges and valleys. Spin–orbit coupling is left out unless it's named, and starts with spin were tried in r²SCAN+rVV10. Each layer's type of structure is assumed, and it may never have been made in that form. The whole upper layer is shifted along the cell's long diagonal, and at each shift only its mean place in the plane is held. Each stacking keeps its symmetry, which in the hollows is threefold. Barriers and stresses are read from a Fourier series through those energies and slopes. Real bilayers switch by moving their walls, so the barrier gives no coercive field. The FFT grids are set by hand, so that compared runs share them, and VASP warns wherever one is under its accurate size.", "definitions": "In the eclipsed stacking the facing anions lie over each other, and the hollow ones are a third and two thirds of the cell's long diagonal from it. A stacking's letters are its planes' sites from the bottom, with capitals for the anions and a space between layers. Two layers are parallel if the sites run the same way from the first plane of each to its second. The binding energy is against the layers alone on the same lattice, per area of one interface, and a spacing is between the facing planes of atoms. The potential's step is the electrostatic potential in the vacuum above less that below, and so is positive where the dipole points up. An electron's vacuum level is that much higher below than above. The polarisation is the dipole per area, which is ε₀ times the step. The moved electrons are those that cross the middle of a gap as the layers are put together.", "known_errors": ["Against measurements, r²SCAN+rVV10's mean absolute error, as a share of their mean, is 16% for the steps of BN's and four dichalcogenides' parallel stacks of 2 to 6 layers (chiefly Wang et al., arXiv:2108.07659, and Cao et al., arXiv:2407.20303; 14 values, mostly too low; 18% in changes between like cases, with 13 of 16 the right way; mark met); 2.8% for a BN bilayer's steps up to 1.7 GPa (arXiv:2609.30491; 5 values, mostly too high; 13% in changes between like cases, with 10 of 10 the right way; mark met); 6% for the splittings at K between the layers of WSe₂ (2 values; 36% in changes between like cases, with 1 of 1 the right way; mark met); 7% for bilayers' shear modes (10 values, mostly too low; 29% in changes between like cases, with 4 of 4 the right way; mark met); 6% for their breathing modes (7 values, mostly too low; 48% in changes between like cases, with 5 of 5 the right way; mark met); 51% for a shear wall's width in WS₂ (Weston et al., arXiv:1911.12664, who don't define it; 1 value, too high; mark missed); 0.3% for hexagonal layers' lattice constants, against their bulk crystals' (11 values, mostly too high; 2.2% in changes between like cases, with 53 of 53 the right way; mark met); 1.6% for the distances between layers' middles, against their bulk crystals' (13 values, mostly too high; 3.4% in changes between like cases, with 67 of 67 the right way; mark met). The marks are our own, and were set beforehand.", "Barriers and binding energies weren't checked against measurements. In an early sample of these bilayers, the bridge's energy differs from the RPA's by 6% (40 cases, and 30% at worst) in r²SCAN+rVV10, and by 77% (40 cases, mostly above, and 124% at worst) in HSE06-D3(BJ). Neither the RPA nor HSE06-D3(BJ) has its own spacings, on which that energy depends steeply.", "The LDA has no long-range dispersion. Its binding energies in an early sample of bilayers differ from r²SCAN+rVV10's by 34% (144 cases, mostly below, and 50% at worst).", "In an early sample, Quantum ESPRESSO differs from VASP by 7% (47 cases, mostly below, and at worst −9.9 against +1.9 mV) in the step, and 11% (56 cases, mostly below, and 18% at worst) in the bridge's energy. Each such percentage is the sum of the differences' sizes over the sum of the values'. A later case can differ by more than the sample's worst.", "A Janus layer's own step differs between the codes through Quantum ESPRESSO's potentials, which were made for PBE. In one MoSSe layer its step is 11% under VASP's with PseudoDojo's and 5% over with SG15's, while harder potentials move VASP's by under 2%.", "Band edges and gaps weren't checked against measurements. These methods' gaps, HSE06's included, are usually under a free layer's quasiparticle gap."], "layers_from_the_bottom": [{"layer": "boron phosphide", "structure": "a flat honeycomb", "r²SCAN+rVV10": {"own_lattice_constant_A": 3.199, "strain_percent": 0.0, "size_of_its_own_step_V": 0.0}}], "symmetry": "The two hollow stackings are each other's mirror images, with the same energy and opposite dipoles. So only the first is listed, and the bridge and the eclipsed stacking have no vertical dipole.", "lattice_constant_A": {"r²SCAN+rVV10": 3.199, "rev-vdW-DF2": 3.21, "optB86b-vdW": 3.212, "LDA": 3.181}, "binding_energy_in_the_lower_hollow_meV_per_A2": {"r²SCAN+rVV10": 16.21, "LDA": 10.9}, "stackings": {"first hollow": {"sites": "Ab Bc", "spacing_A": {"r²SCAN+rVV10": 3.74, "rev-vdW-DF2": 3.617, "optB86b-vdW": 3.613, "LDA": 3.536}, "potential's_step_mV": {"r²SCAN+rVV10": 135.6, "rev-vdW-DF2": 154.7, "optB86b-vdW": 157.4, "LDA": 146.2, "HSE06-D3(BJ)": 135.8}, "upward_force_left_on_the_upper_layer_eV_per_A_per_cell": {"HSE06-D3(BJ)": -0.068}, "electrons_moved_up_1e12_per_cm2": {"r²SCAN+rVV10": [-4.47]}, "rise_of_the_mean_potential_at_the_atoms_between_the_layers_mV": {"r²SCAN+rVV10": 131.9, "rev-vdW-DF2": 154.1, "rev-vdW-DF2 with spin–orbit coupling": 154.1, "optB86b-vdW": 156.6, "LDA": 150.8, "HSE06": 132.6}, "shear_mode_of_rigid_layers_per_cm": {"r²SCAN+rVV10": 28.6, "rev-vdW-DF2": 32.0, "optB86b-vdW": 32.2, "LDA": 34.4}, "breathing_mode_of_rigid_layers_per_cm": {"r²SCAN+rVV10": 65.9, "rev-vdW-DF2": 70.7, "optB86b-vdW": 70.9, "LDA": 68.1}, "gap_eV": {"r²SCAN+rVV10": 0.96, "rev-vdW-DF2": 0.78, "rev-vdW-DF2 with spin–orbit coupling": 0.78, "optB86b-vdW": 0.786, "LDA": 0.665, "HSE06": 1.202}, "valence_and_conduction_edges_against_the_vacuum_above_eV": {"r²SCAN+rVV10": [-5.219, -4.259], "rev-vdW-DF2": [-5.209, -4.429], "rev-vdW-DF2 with spin–orbit coupling": [-5.209, -4.429], "optB86b-vdW": [-5.184, -4.398], "LDA": [-5.227, -4.563], "HSE06": [-5.349, -4.147]}, "their_places": {"r²SCAN+rVV10": ["0.97 of the way from Γ to K, with 90% and 10% on the layers from the bottom", "K, with 0% and 100% on the layers from the bottom"], "rev-vdW-DF2 with spin–orbit coupling": ["0.97 of the way from Γ to K, with 92% and 8% on the layers from the bottom", "K, with 1% and 99% on the layers from the bottom"], "HSE06": ["0.97 of the way from Γ to K, with 88% and 12% on the layers from the bottom", "K, with 0% and 100% on the layers from the bottom"]}}, "bridge": {"sites": "midway between the hollows", "energy_over_the_first_hollow_meV_per_cell": {"r²SCAN+rVV10": 8.21, "LDA": 12.32, "HSE06-D3(BJ)": 12.12}, "spacing_A": {"r²SCAN+rVV10": 3.804, "LDA": 3.643}, "upward_force_left_on_the_upper_layer_eV_per_A_per_cell": {"HSE06-D3(BJ)": -0.062}}, "eclipsed": {"sites": "Ab Ab", "energy_over_the_first_hollow_meV_per_cell": {"r²SCAN+rVV10": 45.16, "rev-vdW-DF2": 54.52, "optB86b-vdW": 55.16, "LDA": 55.52, "HSE06-D3(BJ)": 65.25}, "spacing_A": {"r²SCAN+rVV10": 4.164, "rev-vdW-DF2": 4.079, "optB86b-vdW": 4.072, "LDA": 4.13}, "upward_force_left_on_the_upper_layer_eV_per_A_per_cell": {"HSE06-D3(BJ)": -0.048}}}, "sliding_between_the_hollows": {"change_in_the_step_from_the_first_to_the_second_mV": {"r²SCAN+rVV10": -271.3, "rev-vdW-DF2": -309.4, "optB86b-vdW": -314.8, "LDA": -292.4, "HSE06-D3(BJ)": -271.7}, "half_the_change_in_polarisation_pC_per_m": {"r²SCAN+rVV10": 1.201, "rev-vdW-DF2": 1.37, "optB86b-vdW": 1.394, "LDA": 1.294, "HSE06-D3(BJ)": 1.203}, "methods_agree_on_that_change's_sign": "yes", "barrier_from_the_lower_hollow_meV_per_cell": {"r²SCAN+rVV10": 8.21, "LDA": 12.32}, "barrier_from_the_lower_hollow_meV_per_A2": {"r²SCAN+rVV10": 0.926, "LDA": 1.405}, "largest_shear_stress_out_of_the_lower_hollow_MPa": {"r²SCAN+rVV10": 250.0, "rev-vdW-DF2": 318.0, "optB86b-vdW": 323.0, "LDA": 383.0}}, "lone_wall_between_opposite_domains": {"model": "These are worked out from each method's sliding curve and the layer's stiffness, by the continuum Frenkel–Kontorova model of two flat sheets that share the strain, and not from a cell with a wall in it. A shear wall runs along the slip, and a tensile one across it. The width is the slip over its steepest gradient.", "layer's_C11_and_C12_N_per_m": {"r²SCAN+rVV10": [154.1, 39.8], "rev-vdW-DF2": [146.0, 39.1], "optB86b-vdW": [145.7, 39.3], "LDA": [151.4, 43.9]}, "shear_wall's_energy_eV_per_nm": {"r²SCAN+rVV10": 0.697, "rev-vdW-DF2": 0.762, "optB86b-vdW": 0.766, "LDA": 0.826}, "shear_wall's_width_nm": {"r²SCAN+rVV10": 5.73, "rev-vdW-DF2": 4.92, "optB86b-vdW": 4.88, "LDA": 4.49}, "tensile_wall's_energy_eV_per_nm": {"r²SCAN+rVV10": 1.144, "rev-vdW-DF2": 1.259, "optB86b-vdW": 1.268, "LDA": 1.385}, "tensile_wall's_width_nm": {"r²SCAN+rVV10": 9.41, "rev-vdW-DF2": 8.14, "optB86b-vdW": 8.08, "LDA": 7.53}}, "r²SCAN+rVV10_along_the_long_diagonal": {"shift_from_the_eclipsed_stacking_A": [0.0, 0.923, 1.847, 2.308, 2.77], "energy_meV_per_cell": [45.16, 25.16, 0.0, 4.45, 8.21], "spacing_A": [4.164, 3.947, 3.74, 3.774, 3.804], "potential's_step_mV": [0.0, 40.4, 135.6, 95.2, 0.0]}, "r²SCAN+rVV10_structure_in_the_first_hollow": {"cell_A": [[2.7701, -1.5993, 0.0], [2.7701, 1.5993, 0.0], [0.0, 0.0, 18.0]], "fractional_positions": {"P": "0.0000 0.0000 0.3959; 0.3333 0.3333 0.6037", "B": "0.3333 0.3333 0.3963; 0.6667 0.6667 0.6041"}}, "run_times": ["r²SCAN+rVV10 relaxation in VASP, 11 runs (2 to 4 atoms): 28 to 229 s each on 8 vCPUs (AMD EPYC).", "r²SCAN+rVV10 single point and bands in VASP (4 atoms): 89 s on 8 vCPUs (AMD EPYC).", "r²SCAN+rVV10 single points in VASP (4 atoms): 164 s on 8 vCPUs (AMD EPYC).", "rev-vdW-DF2 relaxation in VASP, 9 runs (2 to 4 atoms): 29 to 210 s each on 8 vCPUs (AMD EPYC).", "rev-vdW-DF2 single point and bands in VASP (4 atoms): 40 s on 8 vCPUs (Intel Xeon).", "rev-vdW-DF2 single point and bands with spin–orbit coupling in VASP (4 atoms): 136 s on 16 vCPUs (AMD EPYC).", "rev-vdW-DF2 single points in VASP (4 atoms): 83 s on 8 vCPUs (AMD EPYC).", "optB86b-vdW relaxation in VASP, 9 runs (2 to 4 atoms): 13 to 169 s each on 8 vCPUs (AMD EPYC).", "optB86b-vdW single point and bands in VASP (4 atoms): 44 s on 8 vCPUs (AMD EPYC).", "optB86b-vdW single points in VASP (4 atoms): 81 s on 8 vCPUs (AMD EPYC).", "LDA relaxation in VASP, 9 runs (2 to 4 atoms): 9 to 72 s each on 8 vCPUs (AMD EPYC).", "LDA single point and bands in VASP (4 atoms): 30 s on 8 vCPUs (Intel Xeon).", "LDA single points in VASP (4 atoms): 56 s on 8 vCPUs (AMD EPYC).", "HSE06-D3(BJ) single point in VASP, 3 runs (4 atoms): 142 to 267 s each on 32 vCPUs (AMD EPYC, Intel Xeon).", "r²SCAN+rVV10 single points with spin in VASP (4 atoms): 140 s on 8 vCPUs (AMD EPYC).", "r²SCAN+rVV10 single points of the layers, together and alone, in VASP (4 atoms): 130 s on 8 vCPUs (AMD EPYC)."]}